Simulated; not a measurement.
{"formula": "Y2C", "space_group": "R-3m", "property": "relaxed structure and ground state", "method": {"name": "vdW-DF2", "program": "VASP 6.6.1", "in_general": "The crystal is relaxed with density functional theory in VASP, a plane-wave PAW code, using vdW-DF2, a nonlocal van der Waals functional, with spin. DFT starts from a learned potential's guess (PET-MAD or PET-OMat) where that lies near the starting structure, and from the starting structure too where the guess goes far. A few collinear magnetic orders are tried wherever a moment survives, and the relaxation keeps the starting symmetry unless such an order lowers it. All this is at 0 K, for perfectly ordered crystals, without zero-point energy, spin–orbit coupling or a Hubbard U. VASP gives the energies, forces and stresses, and our own optimiser moves the atoms and the cell, with the stress corrected for the finite cutoff."}, "values": {"volume_Å3_per_atom": 23.83, "density_g_per_cm3": 4.41, "formation_energy_eV_per_atom": -0.35, "band_gap_eV": 0.0, "magnetic_order": "ferromagnetic", "net_spin_moment_μB_per_formula_unit": 0.28, "largest_atomic_spin_moment_μB": 0.03}, "structure": {"cell": {"a": 3.668, "c": 18.401}, "sites": [["Y", "6c", 0, 0, 0.2591], ["C", "3a", 0, 0, 0]], "relaxed_in": "vdW-DF2", "starting_structure": "a measured one from the Crystallography Open Database", "before_relaxation": {"space_group": "R-3m", "cell": {"a": 3.625, "c": 17.964}, "sites": [["Y", "6c", 0, 0, 0.2579], ["C", "3a", 0, 0, 0]]}}, "measured": ["Measured at an unlisted temperature: a = 3.625 Å and c = 17.964 Å (Maehlen et al., Journal of Alloys and Compounds 351, 151, 2003; COD 1531888). The relaxed volume is 4.9% larger. In the measured cell, the relaxed fractional coordinates put every atom within 0.03 Å of its measured place."], "notes_on_the_results": {"notes": ["Relaxed Y₂C: space group R-3m, 3 atoms in the primitive cell, 23.83 Å³ per atom, 4.41 g/cm³", "Neighbours: Y has 3 C at 2.52 Å and 9 Y (3 at 3.46 and 6 at 3.67 Å). C has 6 Y at 2.52 Å [CY₆ octahedron, angles 87 to 93°].", "The strongest bonds, judged by their lengths, form layers, and the shortest contact between those is Y–Y at 4.01 Å.", "Formation energy: −0.350 eV per atom, from hcp Y (space group P6_3/mmc) and graphite (space group P6_3/mmc).", "Magnetism: undecided, since the lowest states are too close to rank with confidence. The results here are for one of them, which is ferromagnetic, with a net moment of 0.28 μB per formula unit (μ₀M = 0.045 T). It lies between the atoms. DFT often gives a metal weak moments that the real one lacks, so these may not be real.", "This is the lowest state found from seven collinear starts. On the structure relaxed from parallel spins, rougher runs with fewer k-points give the states these energies in meV per Y: parallel, −3.0; no moments, 0. Orders with opposed moments between the atoms aren't ranked here, and may lie closer. With each relaxed and with the full k-points, the state without moments lies 3.4 meV per Y higher. Most of the moment lies outside the spheres of the atoms that count as magnetic, so these energies aren't couplings between those atoms' spins, and aren't counted as such.", "Band gap (vdW-DF2): none, so it is a metal. The density of states at the Fermi level, averaged over about 0.1 eV, is 0.65 per eV per atom. Its spin polarisation is 26%, in favour of the minority spin."]}, "run_times": {"this_calculation": ["VASP, vdW-DF2 single point, 9 runs (light settings): from 20 s (3 atoms, 392 k-points) to 2.8 min (6 atoms, 196 k-points, spin-polarised) on 16 vCPUs (AMD EPYC), summing to 9.9 min.", "The learned potential PET-OMat, finite-difference Hessian to precondition DFT's relaxation, 3 runs (3 atoms): 9 to 14 s each on 4 vCPUs, summing to 32 s.", "VASP, vdW-DF2 relaxation, 3 runs (3 atoms): from 67 s (256 k-points, 5 steps) to 4.0 min (1,728 k-points, spin-polarised, 3 steps) on 16 vCPUs, summing to 8.4 min.", "VASP, vdW-DF2 single point with band energies (3 atoms, 1,728 k-points, bands at 154 k-points, spin-polarised): 2.5 min on 16 vCPUs (Intel Xeon).", "Together these used 5.6 vCPU-hours."]}}